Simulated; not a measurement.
{"material": "Ruddlesden–Popper Ba₂ZrO₄, as a (001) film at 0% biaxial strain", "wanted": "its permittivity, soft modes and gap, as a capacitor's dielectric", "series": ["Ruddlesden–Popper A₂ZrO₄, as a (001) film at 0% biaxial strain: A changes", "Ruddlesden–Popper Ba₂MO₄, as a (001) film at 0% biaxial strain: M changes", "Ruddlesden–Popper Ba₂ZrO₄, as a (001) film under biaxial strain: the strain changes", "Ruddlesden–Popper Baₙ₊₁ZrₙO₃ₙ₊₁, as a (001) film at 0% biaxial strain: n changes"], "method": "Plane-wave PAW DFT in VASP 6.6.1 (a patched build, r10 and r13), at 0 K and without spin, in a neutral periodic cell, Ba₈Zr₄O₁₆. It has a cutoff of 600 eV, mostly the GW potentials, a correction for Pulay stress, and 8 k-points, moved a quarter of a step off Γ. The learned potential PET-MAD searched for distortions from 33 shaken starts, and PBEsol relaxed its lowest minimum. Each functional relaxed the atoms and the lattice itself, and went on downhill wherever a vibration at Γ was unstable, alone or with a strain, whose stiffness was taken from the learned potential. So only distortions with this cell's period were tried. The film is a bulk cell with no surfaces, which can stretch and shear out of its plane. Its strain is counted from the stress-free cell's lattice in the same functional, made tetragonal at its own volume, and is positive in tension. Force constants are by central differences: along all 81 directions in PBEsol, and along the soft and polar ones (24 in r²SCAN+rVV10 and 26 in the LDA) in the others, with PBEsol's between the rest. Optical permittivities and Born charges are by perturbation theory, which VASP doesn't have for meta-GGAs. So each permittivity that is labelled r²SCAN+rVV10 has that functional's structure and forces, but PBEsol's optical part and Born charges on that structure. For fields of 1 MV/cm, the atoms are relaxed at fixed strain under the field's forces on their zero-field Born charges, with the symmetry that the field leaves. Gaps are on a finer mesh through Γ. A hybrid's is for the r²SCAN+rVV10 structure, as PBEsol's gap there plus the hybrid's change from it on a coarse mesh. The dielectric-dependent hybrid is PBE0 with its share of exact exchange set to 1 over PBEsol's mean optical permittivity there. In the LDA the force constants and the relaxations in a field have a real-space grid twice as fine as the structure's, since the force on Zr is sensitive to it.", "definitions": "Permittivities are relative and at fixed strain, for one domain with classical ions at 0 K, and have no part from moving walls, hopping defects or carriers. a, b and c are the conventional axes of the ideal Ruddlesden–Popper structure, as this cell deforms them. Where it shears them, values along a, b and c are along the three perpendicular directions that lie nearest to them. A mean is a third of the trace. A numerical range is for every force constant being 0.1 eV/Å² stiffer or softer, and a permittivity is given as over a value where a direction that carries a dipole is too flat to resolve. The permittivity between two fields is the change in electric displacement over the change in field, each applied to the relaxed cell. An axis's soft mode is the lowest transverse vibration that gives at least a tenth of the ions' permittivity along it, or else the one that gives most. Where several give about a tenth, a slight change in the forces can change which that is. Even with no strain, a film's plane can split equal vibrations, and so their share. Vibrations within 5 per cm of each other count as one. A negative frequency is an imaginary one. A polar distortion is one that allows a polarisation which the ions on their ideal sites wouldn't, and may be only a dopant's off-centring. Shifts are from the nearest ideal sites, less the anions' mean shift. Their polarisation has no part from the electrons, and includes that of the atoms that move around a dopant or vacancy, which isn't ferroelectricity. Space groups hold within 0.012 Å, and coordinations are Hoppe's effective ones. A cell's framework is the bonds of the cations on Zr's sites, up to 1.3 times each one's mean length. The cell counts as its phase while it keeps most of the ideal framework's bonds, gains few others, and keeps roughly its shape, so it may be tilted, distorted, or rebuilt around a dopant.", "known_errors": ["Against measurements, where the first method is judged by marks that were set beforehand. In these checks alone, a cell with any polar distortion counts as having a 1/ε of 0, since none of the measured crystals is ferroelectric.", "1/ε of zirconates, hafnates, scandates and like perovskites at room temperature, in r²SCAN+rVV10, PBEsol and the LDA: 22 values are off by a mean 10%, 13% and 11%, or with signs −2.5%, −8% and −2.3% (mark 20%). That passes.", "1/ε between undoped oxides or their axes, in r²SCAN+rVV10, PBEsol and the LDA: 20 changes are off by 23%, 24% and 26% of their mean size (mark 50%); the sign is right in 20, 20 and 20 of 20 (mark 80%). That passes. Scored again afterwards, with each polar cell's own permittivity: 20 changes are off by 24%, 26% and 26% of their mean size; the sign is right in 20, 19 and 20 of 20.", "Anatase's soft mode under strain, with no measurement on strained rutile, in r²SCAN+rVV10, PBEsol and the LDA: 3 changes are off by 113%, 121% and 62% of their mean size (mark 50%); the sign is right in 3, 3 and 3 of 3 (mark 100%). That misses.", "The permittivity in a field has no check against measurements for such oxides.", "Undoped oxides' soft modes at room temperature, in r²SCAN+rVV10, PBEsol and the LDA: 11 values are off by a mean 17%, 27% and 15%, or with signs −14%, −27% and −9% (mark 15%). That misses.", "Lattice constants from rutile to RuO₂, IrO₂ and SnO₂, in r²SCAN+rVV10, PBEsol and the LDA: 6 changes are off by 10%, 17% and 16% of their mean size (mark 20%); the sign is right in 6, 6 and 6 of 6 (mark 100%). That passes.", "Undoped oxides' lattice constants at room temperature, in r²SCAN+rVV10, PBEsol and the LDA: 12 values are off by a mean 0.2%, 0.3% and 1.2%, or with signs −0.2%, −0.3% and −1.2% (mark 0.5%). That passes.", "Undoped oxides' optical permittivity, which for the first method is PBEsol's on its structure, in r²SCAN+rVV10, PBEsol and the LDA: 7 values are off by a mean 15%, 16% and 15%, or with signs 15%, 16% and 15% (mark 10%). That misses.", "Undoped oxides' gaps, mostly optical ones, in HSE06, the dielectric-dependent hybrid, r²SCAN+rVV10, PBEsol and the LDA: 18 values are off by a mean 8%, 6%, 29%, 42% and 40%, or with signs −2.6%, 3.0%, −29%, −42% and −40% (mark 10%); 11 changes are off by 38%, 20%, 38%, 48% and 43% of their mean size (mark 50%); the sign is right in 10, 11, 10, 9 and 10 of 11 (mark 80%). That passes.", "A ferroelectric cell's permittivity is that of one frozen domain. So a dopant or strain that makes it more polar can lower it here, and yet raise it at room temperature, by bringing the Curie point nearer. No such permittivity has a check against measurements.", "A finer k-mesh moved a soft mode's force constant by up to 0.1 eV/Å² in rutile, anatase and SrTiO₃, which is about 3% of a permittivity of 100, and 30% of one of 1,000. Equivalent axes can differ by as much. Four cases were repeated whole on finer meshes, which moved their gaps by under 1%.", "In the first 63 repeats in Quantum ESPRESSO, with other potentials, PBEsol's 1/ε differed by a median 3%. Soft crystals differed more: KTaO₃'s permittivity was about 330 here and 2,500 there, and BaO's 109 and 75.", "The learned potential slightly favours polar forms. Of the first 135 cells that were searched again from another seed, two ended lower, by 1 and 4 meV per formula unit. "], "static_permittivity_normal_to_the_film": {"r²SCAN+rVV10": 19.7, "PBEsol": 20.9, "LDA": 19.7}, "static_permittivity_along_a_b_c": {"r²SCAN+rVV10": [40.6, 40.6, 19.7], "PBEsol": [49.4, 49.4, 20.9], "LDA": [45.7, 45.7, 19.7]}, "mean_static_permittivity": {"r²SCAN+rVV10": 33.6, "PBEsol": 39.9, "LDA": 37.0}, "optical_permittivity_along_a_b_c": {"PBEsol on the r²SCAN+rVV10 structure": [4.51, 4.51, 4.64], "PBEsol": [4.52, 4.52, 4.65], "LDA": [4.52, 4.52, 4.66]}, "normal to the film": {"static_permittivity's_numerical_range": {"r²SCAN+rVV10": [19.4, 19.9], "PBEsol": [20.6, 21.2], "LDA": [19.5, 20.0]}, "permittivity_between_fields_of_±1_MV_per_cm": {"r²SCAN+rVV10": 19.7, "PBEsol": 20.9, "LDA": 19.7}, "polarisation_gained_in_each_field_uC_per_cm2": {"r²SCAN+rVV10": [1.65, 1.65], "PBEsol": [1.76, 1.76], "LDA": [1.66, 1.66]}, "energy_stored_in_each_field_J_per_cm3": {"r²SCAN+rVV10": [0.83, 0.83], "PBEsol": [0.89, 0.89], "LDA": [0.83, 0.83]}}, "soft_mode_along_a_b_c_per_cm": {"r²SCAN+rVV10": [107, 107, 160], "PBEsol": [95, 95, 153], "LDA": [100, 100, 161]}, "its_share_of_the_ions'_permittivity": {"r²SCAN+rVV10": [0.68, 0.68, 0.45], "PBEsol": [0.66, 0.66, 0.48], "LDA": [0.58, 0.58, 0.47]}, "the_cell's_lowest_and_highest_optical_vibration_per_cm": {"PBEsol": [31, 771]}, "gap_eV": {"r²SCAN+rVV10": 3.61, "PBEsol": 3.02, "LDA": 2.99, "HSE06": 4.64, "dielectric-dependent hybrid": 5.11}, "dielectric-dependent_hybrid's_share_of_exact_exchange": 0.22, "space_group": {"r²SCAN+rVV10": "I4/mmm", "PBEsol": "P4_2/ncm", "LDA": "P4_2/ncm"}, "a_b_c_A": {"r²SCAN+rVV10": [4.182, 4.182, 13.436], "PBEsol": [4.175, 4.175, 13.321], "LDA": [4.141, 4.141, 13.208]}, "angles_deg": {"r²SCAN+rVV10": [90.0, 90.0, 90.0], "PBEsol": [90.0, 90.0, 90.0], "LDA": [90.0, 90.0, 90.0]}, "volume_per_formula_unit_A3": {"r²SCAN+rVV10": 117.51, "PBEsol": 116.1, "LDA": 113.25}, "mean_polar_shift_of_Zr_along_a_b_c_A": {"r²SCAN+rVV10": [0.0, 0.0, 0.0], "PBEsol": [0.0, 0.0, 0.0], "LDA": [0.0, 0.0, 0.0]}, "mean_angle_at_the_anions_that_join_octahedra_deg": {"r²SCAN+rVV10": 180.0, "PBEsol": 177.5, "LDA": 177.3}, "saddles_that_it_left": {"PBEsol": ["I4/mmm, with a vibration of 32i per cm, for a gain of 0.61 meV per formula unit"]}, "as_a_film": {"normal_along_a_b_c": [0.0, 0.0, 1.0], "mean_stress_in_the_plane_GPa": {"r²SCAN+rVV10": 0.0, "PBEsol": 0.0, "LDA": 0.0}, "energy_over_the_stress-free_cell_meV_per_formula_unit": {"r²SCAN+rVV10": 0.0, "PBEsol": 0.0, "LDA": 0.0}}, "what_explains_them_in_r²SCAN+rVV10": {"by_element": {"Ba": {"mean_bond_A": 2.865, "shortest_bond_A": 2.619, "coordination": 8.6, "largest_shift_A": 0.07, "mean_PBEsol_born_charge_along_a_b_c_e": [2.54, 2.54, 3.01]}, "Zr": {"mean_bond_A": 2.099, "shortest_bond_A": 2.091, "coordination": 6.0, "largest_shift_A": 0.0, "mean_PBEsol_born_charge_along_a_b_c_e": [5.92, 5.92, 5.16]}, "O": {"largest_shift_A": 0.04, "mean_PBEsol_born_charge_along_a_b_c_e": [-2.75, -2.75, -2.8]}}, "framework's_bonds": {"ideal": 24, "lost": 0, "new": 0}, "valence_edge": {"over_the_mean_potential_at_the_oxygen_cores_eV": 121.6, "elements'_shares": {"O": 0.93, "Ba": 0.05}}, "conduction_edge": {"over_the_mean_potential_at_the_oxygen_cores_eV": 125.21, "elements'_shares": {"Zr": 0.9, "Ba": 0.07}}}, "changes": {"from": "Ruddlesden–Popper Ba₂ZrO₄, stress-free", "1000 over the mean static permittivity": {"r²SCAN+rVV10": -0.1, "PBEsol": 0.0, "LDA": -0.3, "methods_agree_on_the_sign": "too close to tell"}, "the gap, in eV": {"r²SCAN+rVV10": 0.0, "PBEsol": 0.0, "LDA": 0.0, "HSE06": 0.0, "dielectric-dependent hybrid": 0.0, "methods_agree_on_the_sign": "too close to tell"}}, "r²SCAN+rVV10_structure": {"cell_A": [[4.182, 4.182, 0.0], [4.182, -4.182, 0.0], [0.0, 0.0, -13.436]], "fractional_positions": {"Ba": "0.0000 0.5000 0.1475; 0.0000 0.5000 0.8525; 0.5000 0.0000 0.1475; 0.5000 0.0000 0.8525; 0.0000 0.0000 0.6475; 0.0000 0.0000 0.3525; 0.5000 0.5000 0.6475; 0.5000 0.5000 0.3525", "Zr": "0.0000 0.5000 0.5000; 0.5000 0.0000 0.5000; 0.0000 0.0000 0.0000; 0.5000 0.5000 0.0000", "O": "0.0000 0.5000 0.6576; 0.0000 0.5000 0.3424; 0.2500 0.2500 0.5000; 0.0000 0.0000 0.1576; 0.0000 0.0000 0.8424; 0.5000 0.0000 0.6576; 0.5000 0.0000 0.3424; 0.2500 0.2500 0.0000; 0.2500 0.7500 0.5000; 0.2500 0.7500 0.0000; 0.7500 0.2500 0.5000; 0.7500 0.7500 0.5000; 0.5000 0.5000 0.1576; 0.5000 0.5000 0.8424; 0.7500 0.7500 0.0000; 0.7500 0.2500 0.0000"}}, "notes_on_the_results": {"doubts": ["The functionals end in different space groups, which adds to their differences."]}, "run_times": ["a search with the learned potential PET-MAD, 2 runs (28 atoms): 62 to 112 s each on 16 vCPUs (AMD EPYC, Intel Xeon).", "PBEsol relaxation in VASP, 6 runs (28 atoms): 195 to 698 s each on 16 vCPUs (AMD EPYC, Intel Xeon).", "PBEsol forces on displaced atoms in VASP, 6 runs (28 atoms): 728 to 1,192 s each on 16 vCPUs (AMD EPYC).", "r²SCAN+rVV10 relaxation in VASP, 2 runs (28 atoms): 2,067 to 2,444 s each on 16 vCPUs (Intel Xeon).", "PBEsol permittivity and Born charges by perturbation theory in VASP, 3 runs (28 atoms): 1,239 to 1,325 s each on 16 vCPUs (AMD EPYC, Intel Xeon).", "r²SCAN+rVV10 forces on displaced atoms in VASP, 4 runs (28 atoms): 769 to 958 s each on 16 vCPUs (AMD EPYC).", "r²SCAN+rVV10 relaxation under constant forces in VASP (28 atoms): 1,203 s on 16 vCPUs (Intel Xeon).", "r²SCAN+rVV10 levels on a fine mesh in VASP (28 atoms): 375 s on 16 vCPUs (AMD EPYC).", "PBEsol relaxation under constant forces in VASP (28 atoms): 183 s on 16 vCPUs (AMD EPYC).", "PBEsol levels on a fine mesh in VASP, 3 runs (28 atoms): 179 to 353 s each on 16 vCPUs (AMD EPYC, Intel Xeon).", "LDA relaxation in VASP, 2 runs (28 atoms): 310 to 407 s each on 16 vCPUs (Intel Xeon).", "LDA forces on displaced atoms in VASP, 5 runs (28 atoms): 191 to 1,394 s each on 16 vCPUs (AMD EPYC).", "LDA permittivity and Born charges by perturbation theory in VASP (28 atoms): 900 s on 16 vCPUs (AMD EPYC).", "LDA relaxation under constant forces in VASP (28 atoms): 392 s on 16 vCPUs (Intel Xeon).", "LDA levels on a fine mesh in VASP (28 atoms): 193 s on 16 vCPUs (AMD EPYC).", "HSE06 single point in VASP, 2 runs (28 atoms): 880 to 907 s each on 32 vCPUs (AMD EPYC, Intel Xeon).", "dielectric-dependent hybrid single point in VASP (28 atoms): 707 s on 32 vCPUs (AMD EPYC)."]}